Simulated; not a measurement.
{"formula": "La2RhPd3Al4", "space_group": "P-4m2", "property": "orbital make-up of the electronic states", "method": {"name": "r²SCAN, with Löwdin's projections of the states", "program": "our DFT code", "known_error": "In our tests on 61 crystals, our DFT code and VASP agreed within 0.05 eV on a centre and 1 point on a share nine times in ten, but another choice of orbitals often changes a share by 10 to 60% of itself, and typically moves a centre by 0.1 eV, or by 0.3 for an early metal's d and 0.7 for a metal's p."}, "notes": ["Our DFT code projects the states on free atoms' orbitals, made orthogonal by Löwdin's method, and our own script averages over energy, so counts and shares are approximate.", "A shell's centre is the mean energy of the middle 80% of its filled states, over all its element's atoms, and its marks are the means around their 10% and 90% points. Its count includes its share of the bonds, so a formally empty shell has one too.", "Energies are from the Fermi level, and states are counted down to −12 eV, or −17 for La 5d and Al 3p. A shell may have gaps between its marks, so its centre is a mean and needn't be a level. Weight in a distant band can pull a mark far out, and the centre too.", "Densities of states are of both spins, and are converged to about 5%, except beside narrow peaks and in dips. Those at the Fermi level are averaged over about 0.1 eV, so beside a steep edge they take in its tail.", "The rest of the states lies in shells that aren't named, such as most elements' outer s, or in no orbital, as between the atoms. Most metals' empty p shells aren't projected on, so their neighbours' counts and shares take in part of that weight.", "The d shell of La is wide enough to take in part of the neighbours' states, so its weight in the filled states and at the Fermi level can be too high.", "The f shell of La is empty in the free atom, so its count is mixed in from other states, and its weight in the filled states and at the Fermi level depends much on the projection."], "structure": {"cell": {"a": 4.35, "c": 10.263}, "sites": [["La", "2g", 0, 0.5, 0.2465], ["Rh", "1a", 0, 0, 0], ["Pd", "1b", 0.5, 0.5, 0], ["Pd", "2g", 0, 0.5, 0.6314], ["Al", "1c", 0.5, 0.5, 0.5], ["Al", "1d", 0, 0, 0.5], ["Al", "2g", 0, 0.5, 0.88]], "relaxed_in": "r²SCAN", "starting_structure": "a calculated one from the Alexandria database"}, "values": {"filled_shells": {"La 5d": {"electrons_per_atom": 2.1, "centre_eV": -2.41, "lower_mark_eV": -5.9, "upper_mark_eV": -0.2}, "La 4f": {"electrons_per_atom": 0.2, "centre_eV": -1.96, "lower_mark_eV": -4.7, "upper_mark_eV": -0.2}, "Rh 4d": {"electrons_per_atom": 8.5, "centre_eV": -2.7, "lower_mark_eV": -4.5, "upper_mark_eV": -1.6}, "Pd 4d": {"electrons_per_atom": 9.3, "centre_eV": -3.78, "lower_mark_eV": -4.9, "upper_mark_eV": -2.6}, "Al 3p": {"electrons_per_atom": 2.0, "centre_eV": -2.74, "lower_mark_eV": -5.6, "upper_mark_eV": -0.3}}, "states_at_the_fermi_level_per_eV_per_atom": 0.74, "mean_states_per_eV_per_atom_in_ranges_from_the_fermi_level": {"−1.5 to 0 eV": 0.47, "−0.3 to 0 eV": 0.62, "0 to 0.3 eV": 0.77, "0 to 1.5 eV": 0.55}, "shares_at_the_fermi_level_percent": {"Al 3p": 38, "La 5d": 29, "Pd 4d": 10, "Rh 4d": 9, "La 4f": 3, "the rest": 11}, "states_at_the_fermi_level_per_eV_per_atom_of_its_element": {"La 5d": 1.06, "La 4f": 0.098, "Rh 4d": 0.68, "Pd 4d": 0.26, "Al 3p": 0.71}}, "ground_state": {"method": "r²SCAN", "program": "our DFT code", "energy_above_hull_meV_per_atom": 37, "magnetic_order": "none"}, "notes_on_the_results": {"notes": ["Within 1.5 eV of the Fermi level the density of states, per eV and atom and averaged over about 0.1 eV, is highest (0.80) at +0.10 eV. It stays above half of that from −1.08 to +0.93 eV. Within 1.5 eV of the Fermi level it is lowest (0.30) at the lower end of that range."]}, "run_times": {"this_property": ["Our DFT code, r²SCAN single point with density of states (10 atoms, 256 k-points, 1,575-point k-mesh for the density of states): 28 s on 16 vCPUs (AMD EPYC)."]}}